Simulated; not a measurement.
{"formula": "Cu3TaSe4", "space_group": "P-43m", "property": "lattice thermal conductivity", "of": {"temperature_K": 600}, "method": {"name": "the phonons' Boltzmann equation with three-phonon, four-phonon and isotope scattering, and wave-like tunnelling between branches, on forces from r²SCAN", "program": "The DFT code, phono3py 4.13 and FourPhonon 1.3, with our own scripts for the force constants", "known_error": "In our test of r²SCAN near 300 K on 7 crystals with such strongly damped phonons, it was typically a factor of 1.4 from the measured value, and mostly too low."}, "notes": ["The crystal is taken as perfectly ordered, and any mixing of its elements on one kind of site, as in a solid solution, would usually lower the conductivity, and greatly if their masses differ widely.", "The conductivity is a mean over directions, for the perfect lattice as it is at 0 K, whether or not that survives to this temperature.", "The force constants were fitted to the forces in 78 randomly displaced supercells, with Born charges found by perturbation theory with r²SCAN.", "The strongest bonds set the cubic forces' share, which says little of a loosely held atom.", "The carriers' medians are weighted by the heat that each mode carries, and that of the free path needn't be the product of the other two. These medians follow whichever modes still carry the heat, so more scattering can raise them.", "Branches are counted from the lowest at each wavevector.", "The phonons' mesh has 1,331 wavevectors, and a listed mode's share of the heat is that of all its equivalent wavevectors together. The modes nearest Γ also stand for the longer waves that the mesh misses, so their shares, and those of the lowest frequencies, depend on the mesh. The four-phonon rates are sampled at random, so the lifetime and share of a mode that is scattered mostly that way can be far off.", "Tunnelling between branches is in the conductivity, and is left out of the shares of the heat and of the medians.", "The grains' walls are taken to scatter every phonon.", "Wavevectors q are in the reciprocal axes of the conventional cell.", "The values leave out spin–orbit coupling.", "The remaining notes are on the crystal's structure and ground state.", "r²SCAN puts Cu's and Ag's filled d levels too high, so such a compound's gap is typically 0.6 to 1.1 eV too narrow, and can close."], "caution": "Some of these results are doubtful; see the notes after them.", "structure": {"cell": {"a": 5.669}, "sites": [["Cu", "3c", 0, 0.5, 0.5], ["Ta", "1b", 0.5, 0.5, 0.5], ["Se", "4e", 0.2513, 0.2513, 0.2513]], "relaxed_in": "r²SCAN", "starting_structure": "a calculated one from the Materials Project"}, "values": {"conductivity_W_per_m_K": 2.6, "isotopically_pure_conductivity_W_per_m_K": 2.6, "conductivity_in_100_nm_grains_W_per_m_K": 1.6, "frequency_below_which_heat_is_carried_in_100_nm_grains_cm-1": {"50%": 36, "90%": 67}, "percent_of_heat_by_the_lowest_three_branches_in_100_nm_grains": 89, "lattice_thermal_diffusivity_mm2_per_s": 1.5, "isochoric_heat_capacity_MJ_per_m3_K": 1.79, "heat_carriers": {"median_free_path_nm": 68, "median_speed_km_per_s": 1.8, "median_lifetime_ps": 35, "percent_of_heat_capacity_that_carries_half_the_heat": 0.72}, "frequency_below_which_heat_is_carried_cm-1": {"50%": 29, "90%": 56}, "percent_of_heat_by_frequency_cm-1": {"0 to 20": 18, "20 to 30": 34, "30 to 40": 23, "40 to 50": 10, "50 to 60": 5, "60 to 70": 4, "over 70": 5}, "percent_of_heat_by_branch": {"1": 31, "2": 28, "3": 34, "4": 3, "5": 1, "6": 1, "7 to 24": 2}, "modes_that_carry_the_most_heat": [{"branch": 3, "at": "q = (1/11, 1/11, 0)", "equivalent_wavevectors": 12, "frequency_cm-1": 24, "speed_km_per_s": 3.1, "lifetime_ps": 78, "percent_of_heat": 9.5}, {"branch": 3, "at": "q = (1/11, 0, 0)", "equivalent_wavevectors": 6, "frequency_cm-1": 19, "speed_km_per_s": 3.5, "lifetime_ps": 63, "percent_of_heat": 5.7}, {"branch": 1, "at": "q = (2/11, 1/11, 0)", "equivalent_wavevectors": 24, "frequency_cm-1": 21, "speed_km_per_s": 1.7, "lifetime_ps": 85, "percent_of_heat": 5.0}, {"branch": 2, "at": "q = (2/11, 1/11, 0)", "equivalent_wavevectors": 24, "frequency_cm-1": 24, "speed_km_per_s": 2.1, "lifetime_ps": 49, "percent_of_heat": 4.3}, {"branch": 3, "at": "q = (2/11, 1/11, 0)", "equivalent_wavevectors": 24, "frequency_cm-1": 39, "speed_km_per_s": 2.9, "lifetime_ps": 23, "percent_of_heat": 4.0}, {"branch": 3, "at": "q = (1/11, 1/11, 1/11)", "equivalent_wavevectors": 8, "frequency_cm-1": 29, "speed_km_per_s": 3.0, "lifetime_ps": 51, "percent_of_heat": 3.4}, {"branch": 2, "at": "q = (2/11, 1/11, 1/11)", "equivalent_wavevectors": 24, "frequency_cm-1": 27, "speed_km_per_s": 1.9, "lifetime_ps": 42, "percent_of_heat": 3.2}, {"branch": 1, "at": "q = (2/11, 1/11, 1/11)", "equivalent_wavevectors": 24, "frequency_cm-1": 24, "speed_km_per_s": 1.8, "lifetime_ps": 52, "percent_of_heat": 3.2}], "heat_capacity_weighted_anharmonic_linewidth_percent_of_frequency": 5.5, "that_linewidth_without_four_phonon_scattering_percent": 2.5, "cubic_forces_at_classical_thermal_displacements_percent_of_harmonic": 26, "four_phonon_percent_of_heat_carrying_phonons_scattering": 17, "tunnelling_percent_of_conductivity": 4}, "ground_state": {"method": "r²SCAN", "program": "dft", "energy_above_hull_meV_per_atom": 0, "magnetic_order": "none"}, "notes_on_the_results": {"notes": ["The conductivity would be 22% higher without four-phonon scattering, and 1% lower in the relaxation-time approximation.", "Our own correction for the longest sound waves, which phono3py's mesh samples poorly, gives 11% of the conductivity.", "Tunnelling isn't calculated again for the mean values without four-phonon scattering, with one isotope of each element and in grains, but is held at 0.10 W/(m K).", "By the fitted force constants, the lowest optical mode at Γ is 75 cm⁻¹, with 61% of its kinetic energy on Cu and 39% on Se; and the lowest mode of the waves that double the cell, at X, is 37 cm⁻¹, moving the atoms mostly across the wavevector, with 44% of its kinetic energy on Se, 29% on Cu and 27% on Ta. Under 40 cm⁻¹ the fit can be off by tens of cm⁻¹, and can hide a weak instability.", "At 600 K its phonons are strongly damped. Heat then also shifts their frequencies, which is left out, and can change the value by a third or more.", "A separate calculation of its harmonic spectrum, by frozen waves, found no imaginary mode at its own wavevectors."]}, "run_times": {"this_property": ["Drawing of randomly displaced supercells: 1 s on 4 vCPUs (AMD EPYC).", "r²SCAN single point, 36 runs: from 12 s (32 atoms, 12 k-points) to 28 s (40 atoms, 9 k-points) on 16 vCPUs, summing to 9.8 min.", "r²SCAN single point, 46 runs: from 19 s (24 atoms, 12 k-points) to 39 s (40 atoms, 6 k-points) on 4 vCPUs (AMD EPYC), summing to 22 min.", "r²SCAN DFPT permittivity and Born charges with their ground state (8 atoms, 5×5×5 k-mesh, further k-points of its own for the field's response): 21 s on 4 vCPUs (AMD EPYC).", "phono3py and FourPhonon, phonon Boltzmann transport with three-phonon scattering and randomly sampled four-phonon processes, after a fit of force constants to given forces (8 atoms, 1,331 three-phonon q-points): 48 s on 16 vCPUs (Intel Xeon).", "Together these used 4.3 vCPU-hours."]}}